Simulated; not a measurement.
{"formula": "GeSe2", "space_group": "Fdd2", "property": "infrared spectrum", "method": {"name": "r²SCAN+rVV10, from the harmonic vibrations at Γ and the Born charges, with the response to a field in r²SCAN", "program": "dft", "known_error": "In our tests of r²SCAN on 200 measured infrared and Raman lines of 41 crystals, half of the frequencies were within 1.6% and nine in ten within 7%, soft ones worst, but no intensity was compared with a measurement."}, "notes": ["By symmetry, the optical modes are 13A2, seen in Raman spectra alone; and 12A1 + 13B1 + 13B2, seen in both Raman and infrared spectra.", "Only a few kinds of bond are examined in naming a mode's motion, so it may also stretch others.", "The lines are at their harmonic, transverse frequencies. Stability away from Γ wasn't calculated. Intensities are areas, averaged over directions and for a mole of the formula as it's written. A relative one has the largest as 100, and is null where symmetry forbids the line. Brackets give the direction of the field that is absorbed. Only the main shares of the kinetic energy are given.", "The remaining notes are on the crystal's structure and ground state.", "The gap in r²SCAN+rVV10 is typically 20 to 30% too narrow, by our tests."], "caution": "Some of these results are doubtful; see the notes after them.", "structure": {"cell": {"a": 12.382, "b": 23.671, "c": 7.163}, "sites": [["Ge", "8a", 0, 0, 0], ["Ge", "16b", 0.1235, 0.1383, -0.0163], ["Se", "16b", 0.0484, 0.0746, 0.2051], ["Se", "16b", 0.0579, 0.1288, 0.6748], ["Se", "16b", 0.0866, 0.2306, 0.0891]], "relaxed_in": "r²SCAN+rVV10", "starting_structure": "a calculated one from the Materials Project"}, "values": {"infrared_active_lines": 38, "strongest_line_cm-1": 250, "its_intensity_km_per_mol": 159, "total_intensity_km_per_mol": 461, "highest_polar_longitudinal_frequency_cm-1": 328, "lines": [{"frequency_cm-1": 24, "symmetry": "B1 (∥ a)", "relative_intensity": 0, "raman_active": true, "kinetic_energy": "Se 85%, Ge 15%"}, {"frequency_cm-1": 29, "symmetry": "B2 (∥ b)", "relative_intensity": 0, "raman_active": true, "kinetic_energy": "Se 95%"}, {"frequency_cm-1": 29, "symmetry": "A2", "relative_intensity": null, "raman_active": true, "kinetic_energy": "Se 88%"}, {"frequency_cm-1": 33, "symmetry": "A1 (∥ c)", "relative_intensity": 0, "raman_active": true, "kinetic_energy": "Se 77%, Ge 23%"}, {"frequency_cm-1": 47, "symmetry": "B2 (∥ b)", "relative_intensity": 0, "raman_active": true, "kinetic_energy": "Se 82%, Ge 18%"}, {"frequency_cm-1": 58, "symmetry": "B1 (∥ a)", "relative_intensity": 0, "raman_active": true, "kinetic_energy": "Se 81%, Ge 19%"}, {"frequency_cm-1": 59, "symmetry": "A2", "relative_intensity": null, "raman_active": true, "kinetic_energy": "Se 96%"}, {"frequency_cm-1": 61, "symmetry": "A1 (∥ c)", "relative_intensity": 0, "raman_active": true, "kinetic_energy": "Se 83%, Ge 17%"}, {"frequency_cm-1": 65, "symmetry": "B1 (∥ a)", "relative_intensity": 0, "raman_active": true, "kinetic_energy": "Se 86%"}, {"frequency_cm-1": 66, "symmetry": "A1 (∥ c)", "relative_intensity": 0, "raman_active": true, "kinetic_energy": "Se 86%"}, {"frequency_cm-1": 69, "symmetry": "B2 (∥ b)", "relative_intensity": 0, "raman_active": true, "kinetic_energy": "Se 64%, Ge 36%"}, {"frequency_cm-1": 70, "symmetry": "A2", "relative_intensity": null, "raman_active": true, "kinetic_energy": "Se 78%, Ge 22%"}, {"frequency_cm-1": 78, "symmetry": "B1 (∥ a)", "relative_intensity": 1, "raman_active": true, "kinetic_energy": "Se 68%, Ge 32%"}, {"frequency_cm-1": 82, "symmetry": "B2 (∥ b)", "relative_intensity": 0, "raman_active": true, "kinetic_energy": "Se 83%, Ge 17%"}, {"frequency_cm-1": 83, "symmetry": "A2", "relative_intensity": null, "raman_active": true, "kinetic_energy": "Se 66%, Ge 34%"}, {"frequency_cm-1": 85, "symmetry": "A1 (∥ c)", "relative_intensity": 0, "raman_active": true, "kinetic_energy": "Se 85%"}, {"frequency_cm-1": 88, "symmetry": "B1 (∥ a)", "relative_intensity": 4, "raman_active": true, "kinetic_energy": "Se 79%, Ge 21%"}, {"frequency_cm-1": 89, "symmetry": "A1 (∥ c)", "relative_intensity": 0, "raman_active": true, "kinetic_energy": "Se 67%, Ge 33%"}, {"frequency_cm-1": 92, "symmetry": "A2", "relative_intensity": null, "raman_active": true, "kinetic_energy": "Se 62%, Ge 38%"}, {"frequency_cm-1": 96, "symmetry": "B2 (∥ b)", "relative_intensity": 10, "raman_active": true, "kinetic_energy": "Se 73%, Ge 27%"}, {"frequency_cm-1": 111, "symmetry": "B1 (∥ a)", "relative_intensity": 0, "raman_active": true, "kinetic_energy": "Se 70%, Ge 30%"}, {"frequency_cm-1": 113, "symmetry": "A2", "relative_intensity": null, "raman_active": true, "kinetic_energy": "Se 80%, Ge 20%"}, {"frequency_cm-1": 122, "symmetry": "A1 (∥ c)", "relative_intensity": 0, "raman_active": true, "kinetic_energy": "Se 63%, Ge 37%"}, {"frequency_cm-1": 123, "symmetry": "B1 (∥ a)", "relative_intensity": 0, "raman_active": true, "kinetic_energy": "Se 62%, Ge 38%"}, {"frequency_cm-1": 123, "symmetry": "B2 (∥ b)", "relative_intensity": 5, "raman_active": true, "kinetic_energy": "Se 70%, Ge 30%"}, {"frequency_cm-1": 136, "symmetry": "A2", "relative_intensity": null, "raman_active": true, "kinetic_energy": "Se 74%, Ge 26%"}, {"frequency_cm-1": 161, "symmetry": "B2 (∥ b)", "relative_intensity": 0, "raman_active": true, "kinetic_energy": "Se 69%, Ge 31%"}, {"frequency_cm-1": 198, "symmetry": "A1 (∥ c)", "relative_intensity": 0, "raman_active": true, "kinetic_energy": "Se 99%"}, {"frequency_cm-1": 199, "symmetry": "A2", "relative_intensity": null, "raman_active": true, "kinetic_energy": "Se 99%"}, {"frequency_cm-1": 205, "symmetry": "B1 (∥ a)", "relative_intensity": 5, "raman_active": true, "kinetic_energy": "Se 98%"}, {"frequency_cm-1": 208, "symmetry": "B2 (∥ b)", "relative_intensity": 2, "raman_active": true, "kinetic_energy": "Se 96%"}, {"frequency_cm-1": 209, "symmetry": "A1 (∥ c)", "relative_intensity": 0, "raman_active": true, "kinetic_energy": "Se 100%"}, {"frequency_cm-1": 215, "symmetry": "A2", "relative_intensity": null, "raman_active": true, "kinetic_energy": "Se 98%"}, {"frequency_cm-1": 250, "symmetry": "B2 (∥ b)", "relative_intensity": 100, "raman_active": true, "kinetic_energy": "Se 50%, Ge 50%", "motion": "stretches Ge–Se"}, {"frequency_cm-1": 252, "symmetry": "A1 (∥ c)", "relative_intensity": 23, "raman_active": true, "kinetic_energy": "Ge 54%, Se 46%", "motion": "stretches Ge–Se"}, {"frequency_cm-1": 254, "symmetry": "B1 (∥ a)", "relative_intensity": 85, "raman_active": true, "kinetic_energy": "Ge 52%, Se 48%", "motion": "stretches Ge–Se"}, {"frequency_cm-1": 257, "symmetry": "A1 (∥ c)", "relative_intensity": 6, "raman_active": true, "kinetic_energy": "Ge 51%, Se 49%", "motion": "stretches Ge–Se"}, {"frequency_cm-1": 261, "symmetry": "B1 (∥ a)", "relative_intensity": 0, "raman_active": true, "kinetic_energy": "Ge 53%, Se 47%", "motion": "stretches Ge–Se"}, {"frequency_cm-1": 262, "symmetry": "A2", "relative_intensity": null, "raman_active": true, "kinetic_energy": "Se 50%, Ge 50%", "motion": "stretches Ge–Se"}, {"frequency_cm-1": 270, "symmetry": "B2 (∥ b)", "relative_intensity": 3, "raman_active": true, "kinetic_energy": "Ge 57%, Se 43%", "motion": "stretches Ge–Se"}, {"frequency_cm-1": 276, "symmetry": "A2", "relative_intensity": null, "raman_active": true, "kinetic_energy": "Ge 68%, Se 32%", "motion": "stretches Ge–Se"}, {"frequency_cm-1": 276, "symmetry": "B2 (∥ b)", "relative_intensity": 0, "raman_active": true, "kinetic_energy": "Ge 68%, Se 32%", "motion": "stretches Ge–Se"}, {"frequency_cm-1": 278, "symmetry": "B1 (∥ a)", "relative_intensity": 0, "raman_active": true, "kinetic_energy": "Ge 58%, Se 42%", "motion": "stretches Ge–Se"}, {"frequency_cm-1": 281, "symmetry": "B2 (∥ b)", "relative_intensity": 3, "raman_active": true, "kinetic_energy": "Ge 61%, Se 39%", "motion": "stretches Ge–Se"}, {"frequency_cm-1": 290, "symmetry": "A2", "relative_intensity": null, "raman_active": true, "kinetic_energy": "Ge 61%, Se 39%", "motion": "stretches Ge–Se"}, {"frequency_cm-1": 291, "symmetry": "A1 (∥ c)", "relative_intensity": 5, "raman_active": true, "kinetic_energy": "Ge 59%, Se 41%", "motion": "stretches Ge–Se"}, {"frequency_cm-1": 297, "symmetry": "B1 (∥ a)", "relative_intensity": 5, "raman_active": true, "kinetic_energy": "Ge 68%, Se 32%", "motion": "stretches Ge–Se"}, {"frequency_cm-1": 305, "symmetry": "A2", "relative_intensity": null, "raman_active": true, "kinetic_energy": "Ge 63%, Se 37%", "motion": "stretches Ge–Se"}, {"frequency_cm-1": 309, "symmetry": "B2 (∥ b)", "relative_intensity": 5, "raman_active": true, "kinetic_energy": "Ge 65%, Se 35%", "motion": "stretches Ge–Se"}, {"frequency_cm-1": 323, "symmetry": "B1 (∥ a)", "relative_intensity": 6, "raman_active": true, "kinetic_energy": "Ge 66%, Se 34%", "motion": "stretches Ge–Se"}, {"frequency_cm-1": 323, "symmetry": "A1 (∥ c)", "relative_intensity": 17, "raman_active": true, "kinetic_energy": "Ge 65%, Se 35%", "motion": "stretches Ge–Se"}]}, "ground_state": {"method": "r²SCAN+rVV10", "program": "dft", "energy_above_hull_meV_per_atom": 11, "magnetic_order": "none"}, "notes_on_the_results": {"notes": ["The second strongest line, at 254 cm⁻¹, is 85% as strong as the strongest, so a small error could make them change places.", "The Born charges, as means over directions and each element's atoms, are 2.56 for Ge and −1.28 for Se. A line's dipole needn't follow from the mean Born charges, since their principal values run from 1.52 to 3.61 for Ge and from −2.28 to −0.45 for Se.", "The remaining notes are on the crystal's structure and ground state.", "The crystal lies 11 meV per atom above another structure of this formula, one from the Materials Project in space group I-42d."]}, "run_times": {"this_property": ["r²SCAN+rVV10 finite-difference Γ-point phonons with their ground state (18 atoms, 32 k-points): 20 min on 4 vCPUs (Intel Xeon 6975P-C).", "r²SCAN DFPT permittivity and Born charges with their ground state (18 atoms, 32 k-points, further k-points of its own for the field's response): 3.3 min on 4 vCPUs (AMD EPYC 9R45).", "Together these used 94 vCPU-minutes."]}}